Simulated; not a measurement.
{"formula": "KAuSe5", "space_group": "Ibam", "property": "effective masses", "method": {"name": "r²SCAN+rVV10 without spin–orbit coupling or phonons, as the bare bands' conductivity masses, averaged over each edge's carriers at 300 K", "program": "The DFT code and BoltzTraP2 26.3.1", "known_error": "In our tests against HSE06 with spin–orbit coupling, r²SCAN's mean masses were 8% off for the electrons of 12 semiconductors and 13% off for the holes of nine, which were mostly too light."}, "notes": ["A carrier's mass is the harmonic mean over directions.", "The distance to the next band is the least at one k-point, among the states within 0.1 eV of the edge.", "Spin–orbit coupling on its heavy atoms can change the masses markedly.", "The remaining notes are on the crystal's structure and ground state.", "The gap in r²SCAN+rVV10 is typically 20 to 30% too narrow, by our tests."], "values": {"electron_mass_mₑ": 0.56, "electron_masses_by_direction_mₑ": {"along b": 0.2, "along a": 2.7, "along c": 33}, "electron_density_of_states_mass_mₑ": 2.0, "effective_density_of_conduction_states_at_300_K_per_cm3": 6.9e+19, "conduction_bottom_at": "Γ", "distance_to_the_next_conduction_band_eV": 0.09, "hole_mass_mₑ": 2.1, "hole_masses_by_direction_mₑ": {"along c": 1.6, "along b": 1.7, "along a": 4.1}, "hole_density_of_states_mass_mₑ": 3.0, "effective_density_of_valence_states_at_300_K_per_cm3": 1.3e+20, "valence_top_at": "Γ", "distance_to_the_next_valence_band_eV": 0.0}, "structure": {"cell": {"a": 8.509, "b": 11.302, "c": 16.48}, "sites": [["K", "4a", 0, 0, 0.25], ["K", "4d", 0.5, 0, 0], ["Au", "8g", 0, 0.3701, 0.25], ["Se", "8j", 0.0606, 0.1502, 0], ["Se", "16k", 0.2114, 0.3715, 0.1507], ["Se", "16k", 0.2262, 0.1693, 0.1138]], "relaxed_in": "r²SCAN+rVV10", "starting_structure": "a measured one from the Crystallography Open Database"}, "ground_state": {"method": "r²SCAN+rVV10", "program": "dft", "energy_above_hull_meV_per_atom": 17, "magnetic_order": "none"}, "run_times": {"this_property": ["r²SCAN+rVV10 single point with band energies, 6 runs (28 atoms, 16 k-points): from 20 s (bands at 17 k-points) to 4.4 min (bands at 320 k-points) on 16 vCPUs (AMD EPYC), summing to 13 min.", "r²SCAN+rVV10 single point with band energies (28 atoms, 16 k-points, bands at 1 k-point): 22 s on 4 vCPUs (AMD EPYC).", "BoltzTraP2, band interpolation and Boltzmann transport (28 atoms, 11 bands, 607 irreducible k-points): 9 s on 4 vCPUs (AMD EPYC).", "Together these used 3.6 vCPU-hours."]}}